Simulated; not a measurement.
{"formula": "C10H9N3O3", "space_group": "P-1", "property": "relaxed structure and formation energy", "method": {"name": "r²SCAN+rVV10", "program": "dft", "known_error": "On molecular and organic crystals with hydrogen in our tests, none with a Hubbard U, it put 14 formation energies 0.1 eV per atom below their measured enthalpies, and made volumes 5% too small, on average. Its competing phases and elements may have used any of our builds. Put on one zero, their energies agreed within 0.13 meV per atom in nine of ten, but about one magnetic run in fifty ended in another state."}, "notes": ["The hull is built from a list of measured and predicted phases of these elements, in the same method. Most of those were relaxed by a learned potential and then loosely by DFT, which in a few left the potential's cell as it was.", "The formation energy leaves out zero-point energy, which matters with so much hydrogen.", "The cohesive energy is relative to free atoms, and not to free molecules.", "An organic compound can lie far above the hull and still keep, since its bonds change only over high barriers.", "The groups are judged by their atoms' distances, and leave out bonds to metals.", "A label such as C1 counts that element's sites, in the structure's order.", "The formation energy is relative to graphite, H₂ molecules, O₂ molecules and N₂ molecules.", "Our list of phases has no other structure of this formula, so none was compared.", "In a crystal of molecules, the gap in r²SCAN+rVV10 was typically 35 to 45% narrower than by G₀W₀ in our tests."], "values": {"formation_energy_eV_per_atom": -0.221, "energy_above_hull_meV_per_atom": 261, "cohesive_energy_eV_per_atom": 5.06, "band_gap_eV": 3.27, "gap_is_direct": false, "least_direct_gap_eV": 3.29, "density_g_per_cm3": 1.65, "volume_Å3_per_atom": 8.81, "magnetic_order": "none", "covalent_groups_of_non_metals_per_formula_unit": {"C10H9N3O3": 1}, "dimensions_of_bonding": 0, "is_polar": false, "nearest_neighbours_Å": {"H–O": 0.99, "C–H": 1.08, "C–O": 1.24, "N–N": 1.3, "C–N": 1.36, "C–C": 1.37}, "neighbours": {"C1": "2 O at 1.24 and 1.31 Å (123° apart) and 1 C at 1.47 Å", "C2": "3 C (1 at 1.39, 1 at 1.40 and 1 at 1.47 Å)", "C3 and C4": "2 C at 1.37 to 1.49 Å and 1 N at 1.36 to 1.41 Å", "C5, C6, C7 and C8": "1 H at 1.08 Å and 2 C at 1.38 to 1.40 Å (C–C–C 119 to 121°)", "C9": "1 H at 1.08 Å, 1 N at 1.36 Å and 1 C at 1.37 Å (N–C–C 105°)", "C10": "2 H at 1.10 Å (108° apart), 1 O at 1.43 Å and 1 C at 1.49 Å (O–C–C 111°)", "H1": "1 O at 1.02 Å, facing 1 O at 1.55 Å (O–H···O 176°)", "H2": "1 O at 0.99 Å, facing 1 N at 1.77 Å (O–H···N 168°)", "H3, H4, H5, H6, H7, H8 and H9": "1 C at 1.08 to 1.10 Å", "O1": "1 C at 1.24 Å", "O2 and O3": "1 H at 0.99 to 1.02 Å and 1 C at 1.31 to 1.43 Å", "N1": "1 N at 1.35 Å and 2 C at 1.36 and 1.41 Å", "N2": "1 N at 1.30 Å and 1 C at 1.36 Å (N–N–C 110°)", "N3": "2 N at 1.30 and 1.35 Å (107° apart)"}, "lowest_mixture_of_other_formulas": [{"formula": "NH4CH2O2N", "space_group": "Ibam", "share_of_atoms": 0.66, "formation_energy_eV_per_atom": -0.731, "structure_is_from": "the Materials Project"}, {"formula": "C", "share_of_atoms": 0.34}], "energy_above_that_mixture_meV_per_atom": 261}, "structure": {"cell": {"a": 5.383, "b": 6.499, "c": 13.021, "alpha": 90.7, "beta": 84.45, "gamma": 76.42}, "sites": [["C", "2i", 0.0063, 0.242, 0.4227], ["C", "2i", 0.0133, 0.4372, 0.3674], ["C", "2i", 0.0348, 0.7967, 0.2581], ["C", "2i", 0.166, 0.2039, 0.0984], ["C", "2i", 0.192, 0.2115, 0.6823], ["C", "2i", 0.2015, 0.3922, 0.6282], ["C", "2i", 0.2408, 0.4504, 0.3097], ["C", "2i", 0.2518, 0.6293, 0.2548], ["C", "2i", 0.256, 0.0143, 0.1425], ["C", "2i", 0.3062, 0.3276, 0.0286], ["H", "2i", 0.2032, 0.8967, 0.4881], ["H", "2i", 0.2074, 0.4617, 0.9], ["H", "2i", 0.2582, 0.493, 0.0569], ["H", "2i", 0.3577, 0.0786, 0.6782], ["H", "2i", 0.3763, 0.4005, 0.5815], ["H", "2i", 0.4087, 0.3195, 0.3073], ["H", "2i", 0.4283, 0.637, 0.2093], ["H", "2i", 0.4461, 0.9105, 0.1377], ["H", "2i", 0.5129, 0.2642, 0.0313], ["O", "2i", 0.1984, 0.0932, 0.4211], ["O", "2i", 0.2169, 0.7613, 0.5278], ["O", "2i", 0.2393, 0.3165, 0.9258], ["N", "2i", 0.048, 0.9757, 0.1993], ["N", "2i", 0.0892, 0.7295, 0.8696], ["N", "2i", 0.162, 0.8662, 0.8087]], "relaxed_in": "r²SCAN+rVV10", "before_relaxation": {"source": "a measured one from the Crystallography Open Database", "space_group": "P-1", "cell": {"a": 5.464, "b": 6.66, "c": 13.19, "alpha": 88.83, "beta": 83.58, "gamma": 75.83}, "sites": [["C", "2i", 0.0044, 0.244, 0.423], ["C", "2i", 0.012, 0.4385, 0.3672], ["C", "2i", 0.0336, 0.7951, 0.2583], ["C", "2i", 0.1648, 0.2034, 0.1003], ["C", "2i", 0.1908, 0.214, 0.6821], ["C", "2i", 0.2008, 0.3936, 0.6281], ["C", "2i", 0.2373, 0.452, 0.3092], ["C", "2i", 0.2481, 0.6299, 0.2545], ["C", "2i", 0.2538, 0.0157, 0.1433], ["C", "2i", 0.3059, 0.3278, 0.0309], ["H", "2i", 0.202, 0.876, 0.4962], ["H", "2i", 0.219, 0.4413, 0.9063], ["H", "2i", 0.2585, 0.4739, 0.0543], ["H", "2i", 0.3345, 0.0993, 0.6786], ["H", "2i", 0.353, 0.4023, 0.5877], ["H", "2i", 0.3831, 0.3392, 0.3073], ["H", "2i", 0.4008, 0.6394, 0.2146], ["H", "2i", 0.4227, 0.9318, 0.1356], ["H", "2i", 0.4908, 0.274, 0.0335], ["O", "2i", 0.1971, 0.0974, 0.4194], ["O", "2i", 0.2117, 0.7608, 0.5262], ["O", "2i", 0.2482, 0.3174, 0.9284], ["N", "2i", 0.0479, 0.9748, 0.1995], ["N", "2i", 0.0881, 0.7302, 0.8683], ["N", "2i", 0.1613, 0.8686, 0.8077]]}}, "measured": ["Measured at 100 K: a = 5.464 Å, b = 6.660 Å, c = 13.190 Å, α = 88.83°, β = 83.58° and γ = 75.83° (Ishak et al., Acta Crystallographica E, 2011; COD 2230673). The relaxed volume is 4.8% smaller. In the measured cell, the relaxed fractional coordinates put every atom but H within 0.07 Å of its measured place, and every H within 0.18 Å. A measured place of H is often rough, above all where it was found with X-rays, which hardly see H and put it too near the atom that it is bonded to."], "notes_on_the_results": {"notes": ["DFT reaches this structure both by itself and after a learned potential has taken the relaxation's first steps. No distortion of lower symmetry was looked for, except any that an order of spins or orbitals brings, so the crystal may be unstable against one.", "The strongest bonds, judged by their lengths, form separate C₁₀H₉O₃N₃ groups, and the shortest contact between those is H–O at 1.55 Å. Between atoms other than H it is O–O at 2.57 Å.", "No moments survive from a start with parallel spins.", "The band gap is indirect, from a point near k = (−0.05, 0.27, 0.17) to the zone-boundary point k = (0.5, 0, 0.5). The least direct gap lies at the zone-boundary point k = (0.5, 0, 0.5). Here k is in the reciprocal axes of the conventional cell."]}, "run_times": {"relaxation_and_ground_state": ["The learned potential PET-MAD, first guess at the structure, which DFT may not use (50 atoms): 23 s on 4 vCPUs (Intel Xeon).", "r²SCAN+rVV10 single point, 2 runs (50 atoms, 24 k-points, spin-polarised): 11 to 12 s each on 16 vCPUs (AMD EPYC).", "r²SCAN+rVV10 relaxation, 4 runs (50 atoms): from 7 s (24 k-points, 2 steps) to 33 s (24 k-points, 15 steps) on 16 vCPUs (AMD EPYC), summing to 90 s.", "r²SCAN+rVV10 single point with band energies, 3 runs (50 atoms, 24 k-points): from 10 s (bands at 15 k-points) to 20 s (bands at 107 k-points) on 16 vCPUs (AMD EPYC), summing to 44 s.", "Together these used 43 vCPU-minutes."]}}